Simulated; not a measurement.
{"formula": "W2O3(PO4)2", "space_group": "Pnma", "property": "elastic stiffness", "method": {"name": "r²SCAN, from the stresses under strains of about 1% with the atoms relaxed, at 0 K", "program": "dft", "known_error": "In our tests of r²SCAN on semiconductors and insulators without moments, the bulk modulus was typically 6% from the measured one (167 crystals), and the shear modulus 4%, mostly too high (57)."}, "notes": ["The constants are the independent ones, in Voigt's notation, with x along a and y in the plane of a and b.", "The first three moduli are a polycrystal's, as Hill's means of Reuss's and Voigt's bounds, and they give the sound speeds and the Debye temperature. The hydrostatic bulk modulus is a single crystal's, in the limit of zero pressure. The minimum conductivity is Cahill's estimate of what vibrations alone would carry in the same solid fully disordered, at high temperature, and isn't the crystal's.", "An elastically stable crystal can still have unstable vibrations.", "The values leave out spin–orbit coupling.", "The remaining notes are on the crystal's structure and ground state.", "The gap in r²SCAN is typically 20 to 30% too narrow, by our tests."], "caution": "Some of these results are doubtful; see the notes after them.", "values": {"bulk_modulus_GPa": 48.0, "shear_modulus_GPa": 40.7, "young_modulus_GPa": 95.2, "poisson_ratio": 0.17, "elastically_stable": true, "elastic_constants_GPa": {"C11": 71.5, "C12": 11.9, "C13": 4.0, "C22": 284, "C23": 24.5, "C33": 81.7, "C44": 23.2, "C55": 39.8, "C66": 34.3}, "density_g_per_cm3": 5.06, "hydrostatic_bulk_modulus_GPa": 38.4, "bulk_modulus_bounds_GPa": [38.4, 57.5], "shear_modulus_bounds_GPa": [35.5, 45.9], "universal_anisotropy_index": 2.0, "bulk_over_shear_modulus": 1.18, "young_moduli_along_x_y_z_GPa": [70.9, 275, 79.5], "linear_compressibilities_along_x_y_z_per_TPa": [13.0, 2.03, 11.0], "longitudinal_sound_speed_km_per_s": 4.49, "transverse_sound_speed_km_per_s": 2.84, "mean_sound_speed_km_per_s": 3.12, "debye_temperature_K": 393, "minimum_lattice_thermal_conductivity_W_per_m_K": 1.0}, "structure": {"cell": {"a": 15.841, "b": 6.256, "c": 8.019}, "sites": [["W", "4c", 0.0606, 0.25, 0.2356], ["W", "4c", 0.1975, 0.25, 0.597], ["P", "4c", 0.2449, 0.25, 0.003], ["P", "4c", 0.4153, 0.25, 0.5915], ["O", "4c", 0.1043, 0.25, 0.6985], ["O", "4c", 0.1525, 0.25, 0.0399], ["O", "4c", 0.157, 0.25, 0.376], ["O", "4c", 0.2617, 0.25, 0.8148], ["O", "4c", 0.3278, 0.25, 0.5176], ["O", "4c", 0.4813, 0.25, 0.453], ["O", "4c", 0.4881, 0.25, 0.1097], ["O", "8d", 0.0683, 0.5556, 0.206], ["O", "8d", 0.2095, 0.556, 0.5818]], "relaxed_in": "r²SCAN", "starting_structure": "a calculated one from the Materials Project"}, "ground_state": {"method": "r²SCAN", "program": "dft", "energy_above_hull_meV_per_atom": 0, "magnetic_order": "none"}, "notes_on_the_results": {"notes": ["The crystal is so anisotropic that its polycrystal's bulk modulus, and what follows from that, is only a rough guide."]}, "run_times": {"this_property": ["r²SCAN relaxation in a fixed cell for the elastic constants, 7 runs (60 atoms, 24 k-points): from 10 s (1 step) to 2.0 min (7 steps) on 16 vCPUs, summing to 8.1 min."]}}